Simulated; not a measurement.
{"formula": "Ca2PdIn6", "space_group": "P-3m1", "property": "optical response and colour of a metal", "method": {"name": "r²SCAN", "program": "dft", "known_error": "In our tests on 21 metals, its reflectance near 633 nm missed the measured one by 4 percentage points in the median, but by 19 to 28 in copper, TiN and AuAl₂, and in an earlier test by 38 in VN."}, "notes": ["The spectrum is that of independent particles, without local fields or spin–orbit coupling. The free electrons' damping isn't calculated, but taken as 0.1 eV. The transitions between bands are smeared by 0.1 eV, and their lifetimes, which would smooth peaks and dips, are left out.", "A reflectance is a flat surface's at normal incidence, and the colour is that of its mirror reflection in daylight. They and ε are means over polarisations. The film is free-standing and has that mean ε, and the sunlight is AM1.5G. The sphere is far smaller than the wavelength, and a value for a range is a mean over photon energy. The dip is the lowest clear local minimum from 390 to 750 nm, and its place is only rough.", "The lowest plasmon is taken as the first energy at which ε₁ rises through zero with an ε₂ under 2, or under 5 if that zero is sharp. The strongest peak of energy loss can lie far higher. Over 8 eV ε₁ often grazes zero, so the plasmon can be many eV wide, and another zero could have counted. Its energy hasn't been tested against measurement."], "values": {"unscreened_plasma_energy_of_free_electrons_eV": 5.21, "least_unscreened_plasma_energy_over_polarisations_eV": 4.99, "polarisation_of_plasmon_and_onset": "none, as they are those of the mean ε", "lowest_plasmon_eV": 11.29, "interband_onset_eV": null, "reflectance_percent": {"450 nm": 56, "550 nm": 62, "633 nm": 70, "650 nm": 71}, "permittivity_at_633_nm": {"ε1": -14, "ε2": 14}, "dip_in_reflectance": {"wavelength_nm": 450, "reflectance_percent": 56}, "interband_ε2": {"0.5 eV": 97, "0.75 eV": 69, "1 eV": 54, "1.25 eV": 36, "1.5 eV": 23, "2 eV": 13, "3 eV": 12, "5 eV": 4.7}, "plasmonic_quality_−ε1/ε2_at_633_nm": 0.98, "colour_CIELAB": {"L*": 84, "a*": 3, "b*": 7, "C*": 7}, "sunlight_absorbed_by_an_opaque_piece_percent": 28, "daylight_through_a_10_nm_film_percent": 31, "width_of_hyperbolic_range_eV": 0.0, "absorption_of_a_small_sphere_in_water_um2_per_um3": {"400 to 700 nm": 18, "700 to 1350 nm": 3.2}, "mean_interband_ε2_from_800_to_2500_nm": 53}, "structure": {"cell": {"a": 6.372, "c": 6.361}, "sites": [["Ca", "2d", "1/3", "2/3", 0.1428], ["Pd", "1a", 0, 0, 0], ["In", "6i", 0.1723, 0.8277, 0.6887]], "relaxed_in": "r²SCAN", "starting_structure": "a calculated one from the Alexandria database"}, "ground_state": {"method": "r²SCAN", "program": "dft", "energy_above_hull_meV_per_atom": 86, "magnetic_order": "none"}, "notes_on_the_results": {"notes": ["The free electrons' plasma energy is 5.21 eV (5.3 across c and 5.0 along c). With the transitions between bands, the lowest plasmon lies at 11.29 eV, where the mean ε₁ rises through zero and ε₂, with the free electrons' part, is 0.43.", "The mean ε₂ of the transitions between bands is already over 1 at 0.3 eV, the lowest energy that is looked at, so no onset is given. A clear window, in which it stays under 1 just above the plasmon, is looked for only where the plasmon lies under 5 eV.", "At 633 nm, by axis, ε is −17 + 16i across c and −7.4 + 11i along c. Depending on the polarisation, it reflects 75% across c and 61% along c, a contrast of 14 points.", "The absorption of a small sphere of it in water has no strong, clear peak between 0.5 and 5 eV, but rises to 111 μm² per μm³ by 5 eV. The sphere's plasmon needs ε₁ near −3.5 and a small ε₂.", "From 2.44 eV to 2.84 eV, ε₁ is negative for one polarisation and positive for another. But to count as hyperbolic it has to be larger in size than ε₂ in both, and no such range is 0.05 eV wide. Within that stretch it comes nearest at 2.68 eV, where ε is −7.2 + 9.9i across c and 0.89 + 14i along c."]}, "run_times": {"this_property": ["r²SCAN single point with independent-particle optics (9 atoms, 336 k-points, 138 bands, k·p interpolation between the k-points): 81 s on 4 vCPUs (AMD EPYC)."]}}